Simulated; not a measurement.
{"material": "amorphous SiO₂/largely crystalline HfO₂ with an oxide layer of 50% Na and 50% Tc, at 10.9×10¹⁴ cations/cm²", "family": "thinner and thicker dipole layers between amorphous silica and largely crystalline hafnia", "design": {"dopant": "Na", "codopant": "Tc", "share": 50, "cations": 12}, "added_cations_1e14_per_cm2": {"Na": 5.44, "Tc": 5.44}, "method": "Learned potentials made this structure. NEP89 quenched the two films, and PET-MAD relaxed them, and then, with every mass set to 25 u, melted the middle of the stack at 5000 K, held it at 3200 K for 4.5 ps, cooled it to 1400 K in 9 ps and then to 100 K, and relaxed it. r²SCAN at 500 eV (PAW, Γ point, dipole correction) then relaxed it for up to 12 steps, towards 0.12 eV/Å. Atoms tagged 0 stayed where the potentials put them, and those tagged 2 moved as one body. The undoped stacks' and crystalline oxides' values were calculated beforehand in the DFT code, with the same PAW files. A threshold shift is the vacuum step of a blank, which is the same stack with a layer of HfO₂, less this stack's. In trials with Tc alone, at eight cations a cell, no chain of bonds joined the silica to the hafnia in 8 of 11 cells. The shift of such a cell is that of two separate faces with the oxide between them, and not of a bonded gate stack. The blank's layer has as many cations as this one. What HSE06 adds to the blank is taken from a blank with eight. No cell was tested for whether bonds still join the silica to the hafnia.", "check_against_measurements": "At this dose the method failed its check. With La, Al and Y, mean shifts from the blank were 0.37 V off, where predicting no shift gives 0.29, though the three came out in the measured order. From the stack with no layer, which wasn't the check's zero, they were 0.20 V off. The measured values were interpolated or scaled from other doses, and the other elements and quantities are unchecked at this one. No measured shift was compared for Na. No measured shift was compared for Tc.", "limits": "There is no silicon channel, gate metal or fixed charge, and the layer was put at the interface by hand. The potentials have no explicit long-range electrostatics. PET-MAD's energies favour large dipoles more than r²SCAN's do, so it probably exaggerates differences between layers. The slab's free faces can set its gap. The melt's height is fixed by an assumed volume for each oxide, which the added thickness mostly repeats.", "note": "This is one small glass. Its step scatters from glass to glass by 0.6 to 1.2 V, depending on the layer, so only the mean of many is a prediction. A state's shares are as the DFT code divides it among the atoms, and another division would give other shares.", "zero_of_the_shifts": "The blank only adds HfO₂ to HfO₂, which should shift nothing, yet its vacuum step lies 0.41 ± 0.05 V from that of the stack with no layer, for an unknown cause. So the zero of these shifts is unsure by about that much, and those from the blank were mostly more negative than the measured ones.", "r2SCAN": {"vacuum_step_hafnia_less_silica_eV": 1.333, "slab_gap_eV": 1.091, "highest_filled_state_shares": {"O": 0.95, "Si": 0.0, "Hf": 0.05, "Tc": 0.0, "Na": 0.0}, "lowest_empty_state_shares": {"O": 0.49, "Si": 0.0, "Hf": 0.02, "Tc": 0.48, "Na": 0.01}, "threshold_shift_V": -3.111, "largest_force_left_eV_per_angstrom": 0.668, "dopants": {"Na": {"effective_coordination_number": 4.78, "oxygen_bond_angstrom": 2.386, "share_of_its_oxygens_on_Si": 0.08, "share_of_its_oxygens_on_Hf": 0.31}, "Tc": {"effective_coordination_number": 3.97, "oxygen_bond_angstrom": 1.715, "share_of_its_oxygens_on_Si": 0.0, "share_of_its_oxygens_on_Hf": 0.25}}, "Si_O_Si_bridges": 48, "oxygens_on_one_Si": 0, "O_O_bonds": 0}, "structure_from_the_learned_potentials": {"cell_angstrom": [10.5, 10.5, 32.0], "elements": "O O O Si O O Si Si O O O O O O Si O O Si Si O O O Si O O Si Si Si Si O O O Si Si O O O O O O O O O Si O Si O O O O O O Si Si Si O Si O Si O Si O O Si O Si Si O O O O O O O Hf O O O Hf O O O Hf O O O O Hf Hf Hf O Hf Hf Hf O Hf Hf O Hf O Hf Hf O O O Hf Hf O O O O O Hf O O O Hf O O O Hf Hf O Hf O Hf Hf O O O O O O O O O Hf O O O O O O O Tc O O O O Na O O O O O Tc O Tc O Na Tc O O Na O Na Tc Tc O O O O O O O Na Na O O O", "tags": "001010111011001110000110000011110101011110001100110011000111111100001100212122211211121222112121112111212212211112122212222121111112221122221212111111111111111111111111111111111111", "positions_angstrom": [[1.993, 1.491, 8.807], [4.124, 2.274, 7.41], [2.047, 9.057, 12.324], [9.264, 4.665, 5.886], [8.808, 9.145, 10.153], [5.684, 2.677, 5.378], [4.724, 10.124, 9.43], [3.685, 3.875, 11.139], [8.0, 1.051, 10.094], [8.797, 4.752, 7.44], [7.298, 8.223, 12.116], [0.943, 5.717, 9.613], [2.145, 7.383, 7.87], [10.11, 0.345, 8.562], [6.291, 5.248, 10.489], [9.988, 8.448, 12.402], [3.565, 3.554, 9.584], [0.971, 0.713, 7.799], [4.201, 2.12, 5.804], [4.209, 0.537, 5.442], [8.827, 8.846, 5.895], [4.027, 2.616, 12.076], [8.664, 10.414, 9.141], [0.707, 1.694, 6.517], [6.186, 9.282, 5.875], [2.077, 8.446, 6.637], [9.853, 7.606, 6.205], [4.667, 9.713, 6.263], [4.859, 1.31, 11.69], [4.616, 8.034, 11.978], [7.537, 4.904, 11.469], [6.546, 4.525, 9.063], [0.854, 7.152, 8.835], [8.822, 3.947, 11.237], [7.365, 2.613, 7.509], [4.92, 4.9, 11.267], [4.688, 10.034, 7.851], [3.418, 9.444, 10.133], [1.3, 6.624, 12.094], [0.822, 8.23, 10.068], [4.168, 0.058, 12.443], [10.065, 7.369, 7.831], [2.804, 2.816, 5.231], [7.881, 3.848, 8.427], [4.82, 1.121, 10.063], [7.901, 1.292, 11.698], [1.689, 9.894, 7.242], [1.978, 3.761, 7.508], [10.164, 4.669, 11.682], [6.217, 6.816, 10.182], [3.549, 8.567, 5.962], [7.71, 10.076, 7.898], [3.536, 9.241, 11.751], [1.036, 5.318, 11.197], [2.926, 2.761, 8.377], [8.186, 3.61, 5.212], [1.425, 3.113, 6.123], [5.986, 9.353, 10.119], [8.637, 9.048, 11.756], [8.566, 0.018, 12.453], [6.012, 8.084, 11.13], [8.703, 2.608, 12.123], [6.379, 1.444, 12.174], [0.904, 8.111, 11.685], [9.304, 6.249, 5.469], [7.235, 2.443, 5.887], [7.643, 9.903, 6.288], [7.726, 0.898, 5.596], [8.874, 3.537, 9.668], [2.253, 4.375, 11.618], [0.268, 4.088, 5.552], [0.856, 7.983, 5.654], [8.334, 4.791, 26.735], [4.157, 3.432, 20.569], [1.79, 3.038, 26.359], [6.899, 8.716, 23.024], [8.332, 1.292, 26.731], [0.318, 10.04, 24.974], [9.705, 8.289, 25.26], [1.524, 7.22, 21.824], [4.237, 8.259, 23.111], [0.316, 3.041, 24.972], [0.53, 2.797, 19.964], [4.448, 1.379, 18.621], [6.79, 3.14, 21.133], [3.041, 10.046, 24.776], [9.436, 8.19, 23.207], [1.79, 10.039, 26.361], [1.791, 6.538, 26.355], [7.041, 6.539, 26.363], [1.854, 6.294, 17.234], [3.137, 3.048, 22.635], [4.457, 8.291, 25.257], [5.801, 5.008, 21.228], [3.085, 8.291, 26.727], [7.834, 7.139, 19.613], [6.808, 10.165, 19.859], [9.091, 6.514, 21.114], [7.037, 3.039, 26.36], [9.679, 3.07, 18.418], [8.236, 3.191, 22.644], [0.358, 5.649, 21.718], [0.642, 1.29, 26.787], [4.114, 6.128, 20.843], [3.085, 4.789, 26.726], [9.704, 1.289, 25.26], [5.25, 9.979, 22.565], [5.893, 8.293, 26.788], [5.566, 3.038, 24.969], [8.482, 1.468, 15.442], [7.086, 5.116, 19.448], [9.215, 1.37, 23.151], [8.591, 9.981, 22.606], [3.043, 6.541, 24.771], [0.424, 0.643, 19.269], [5.569, 6.541, 24.973], [4.452, 1.289, 25.26], [0.644, 4.792, 26.785], [6.96, 0.476, 21.858], [8.292, 10.04, 24.776], [7.04, 10.04, 26.36], [9.702, 4.79, 25.26], [8.335, 8.289, 26.733], [7.89, 3.174, 19.319], [0.644, 8.287, 26.786], [7.855, 6.938, 22.76], [3.216, 6.523, 22.546], [0.777, 4.746, 20.033], [1.824, 2.253, 21.404], [9.288, 2.993, 20.924], [1.141, 8.268, 15.37], [8.291, 6.54, 24.777], [0.319, 6.539, 24.966], [5.892, 4.789, 26.784], [7.225, 3.351, 17.173], [4.342, 1.319, 23.084], [4.456, 4.789, 25.255], [5.891, 1.289, 26.786], [3.038, 3.035, 24.772], [3.083, 1.291, 26.735], [2.424, 9.417, 20.118], [8.288, 3.043, 24.776], [4.451, 4.682, 23.017], [5.571, 10.04, 24.967], [1.501, 2.291, 15.146], [1.105, 0.847, 16.054], [9.624, 4.683, 23.109], [8.739, 6.614, 17.706], [7.49, 1.254, 18.898], [4.733, 4.77, 15.329], [5.008, 9.787, 20.647], [5.802, 1.133, 16.119], [3.422, 6.669, 14.998], [1.134, 1.967, 13.525], [0.043, 8.348, 19.265], [0.755, 9.632, 20.131], [4.595, 4.012, 17.834], [2.44, 7.47, 16.146], [0.171, 9.937, 21.72], [10.092, 9.906, 14.487], [3.833, 2.94, 18.899], [6.673, 8.501, 18.709], [8.315, 9.099, 20.638], [9.591, 1.001, 17.462], [7.086, 5.006, 22.809], [4.32, 7.962, 19.455], [8.121, 6.812, 16.048], [7.011, 2.293, 15.81], [1.957, 4.75, 22.666], [8.417, 8.394, 15.467], [2.155, 2.886, 18.454], [8.989, 5.72, 15.1], [6.474, 3.283, 14.533], [6.468, 6.412, 15.93], [0.586, 3.622, 15.688], [0.082, 4.965, 17.589], [3.691, 0.336, 16.573], [3.188, 2.615, 15.351], [6.534, 6.927, 21.145], [3.384, 8.614, 17.039]]}, "structure_after_r2SCAN": {"cell_angstrom": [10.5, 10.5, 32.0], "elements": "O O O Si O O Si Si O O O O O O Si O O Si Si O O O Si O O Si Si Si Si O O O Si Si O O O O O O O O O Si O Si O O O O O O Si Si Si O Si O Si O Si O O Si O Si Si O O O O O O O Hf O O O Hf O O O Hf O O O O Hf Hf Hf O Hf Hf Hf O Hf Hf O Hf O Hf Hf O O O Hf Hf O O O O O Hf O O O Hf O O O Hf Hf O Hf O Hf Hf O O O O O O O O O Hf O O O O O O O Tc O O O O Na O O O O O Tc O Tc O Na Tc O O Na O Na Tc Tc O O O O O O O Na Na O O O", "tags": "001010111011001110000110000011110101011110001100110011000111111100001100212122211211121222112121112111212212211112122212222121111112221122221212111111111111111111111111111111111111", "positions_angstrom": [[1.993, 1.491, 8.807], [4.124, 2.274, 7.41], [2.059, 9.095, 12.288], [9.264, 4.665, 5.886], [8.802, 9.139, 10.138], [5.684, 2.677, 5.378], [4.748, 10.149, 9.43], [3.672, 3.895, 11.135], [8.014, 1.06, 10.09], [8.797, 4.752, 7.44], [7.302, 8.247, 12.12], [0.936, 5.717, 9.602], [2.145, 7.383, 7.87], [10.11, 0.345, 8.562], [6.276, 5.266, 10.468], [10.001, 8.437, 12.366], [3.566, 3.547, 9.579], [0.971, 0.713, 7.799], [4.201, 2.12, 5.804], [4.209, 0.537, 5.442], [8.827, 8.846, 5.895], [4.05, 2.643, 12.06], [8.664, 10.415, 9.144], [0.707, 1.694, 6.517], [6.186, 9.282, 5.875], [2.077, 8.446, 6.637], [9.853, 7.606, 6.205], [4.667, 9.713, 6.263], [4.887, 1.338, 11.687], [4.621, 8.057, 11.949], [7.502, 4.886, 11.45], [6.545, 4.548, 9.036], [0.854, 7.152, 8.835], [8.817, 3.97, 11.238], [7.365, 2.613, 7.509], [4.881, 4.954, 11.207], [4.688, 10.034, 7.851], [3.436, 9.481, 10.116], [1.365, 6.641, 12.068], [0.834, 8.238, 10.054], [4.195, 0.08, 12.424], [10.065, 7.369, 7.831], [2.804, 2.816, 5.231], [7.881, 3.848, 8.427], [4.861, 1.146, 10.053], [7.931, 1.31, 11.696], [1.689, 9.894, 7.242], [1.978, 3.761, 7.508], [10.123, 4.76, 11.676], [6.25, 6.84, 10.177], [3.549, 8.567, 5.962], [7.71, 10.076, 7.898], [3.549, 9.272, 11.733], [1.03, 5.336, 11.196], [2.926, 2.761, 8.377], [8.186, 3.61, 5.212], [1.425, 3.113, 6.123], [6.008, 9.37, 10.108], [8.652, 9.049, 11.747], [8.592, 0.026, 12.432], [6.025, 8.104, 11.125], [8.736, 2.625, 12.112], [6.409, 1.476, 12.171], [0.929, 8.123, 11.678], [9.304, 6.249, 5.469], [7.235, 2.443, 5.887], [7.643, 9.903, 6.288], [7.726, 0.898, 5.596], [8.872, 3.55, 9.666], [2.213, 4.341, 11.585], [0.268, 4.088, 5.552], [0.856, 7.983, 5.654], [7.963, 4.78, 26.54], [3.786, 3.456, 20.244], [1.419, 3.027, 26.164], [6.52, 8.703, 22.818], [7.961, 1.28, 26.536], [-0.053, 10.028, 24.779], [9.334, 8.277, 25.065], [1.147, 7.196, 21.598], [3.856, 8.249, 22.892], [-0.055, 3.029, 24.777], [0.13, 2.75, 19.756], [4.371, 1.825, 18.086], [6.402, 3.142, 20.918], [2.67, 10.035, 24.581], [9.067, 8.174, 23.005], [1.42, 10.028, 26.166], [1.42, 6.526, 26.16], [6.67, 6.528, 26.168], [1.39, 6.608, 17.028], [2.739, 3.033, 22.471], [4.086, 8.28, 25.062], [5.425, 5.008, 21.056], [2.714, 8.28, 26.532], [7.456, 7.141, 19.465], [6.46, 10.174, 19.707], [8.72, 6.488, 20.92], [6.666, 3.027, 26.165], [9.274, 3.072, 18.186], [7.863, 3.182, 22.459], [-0.007, 5.618, 21.504], [0.271, 1.279, 26.592], [3.735, 6.114, 20.662], [2.714, 4.777, 26.53], [9.333, 1.278, 25.065], [4.857, 9.974, 22.37], [5.522, 8.282, 26.592], [5.196, 3.027, 24.774], [8.377, 2.09, 15.153], [6.73, 5.127, 19.2], [8.854, 1.364, 22.945], [8.233, 9.972, 22.43], [2.672, 6.53, 24.576], [0.018, 0.629, 19.063], [5.198, 6.53, 24.778], [4.081, 1.277, 25.065], [0.273, 4.781, 26.59], [6.592, 0.465, 21.685], [7.921, 10.028, 24.581], [6.669, 10.028, 26.164], [9.332, 4.778, 25.065], [7.964, 8.278, 26.538], [7.506, 3.175, 19.126], [0.273, 8.275, 26.591], [7.483, 6.934, 22.589], [2.822, 6.519, 22.361], [0.423, 4.707, 19.813], [1.452, 2.276, 21.182], [8.899, 2.963, 20.71], [1.148, 8.568, 15.031], [7.92, 6.528, 24.582], [-0.052, 6.527, 24.77], [5.521, 4.778, 26.589], [6.655, 3.401, 16.98], [3.956, 1.322, 22.88], [4.085, 4.778, 25.06], [5.52, 1.277, 26.591], [2.667, 3.024, 24.577], [2.712, 1.28, 26.54], [2.068, 9.416, 19.895], [7.918, 3.032, 24.58], [4.078, 4.635, 22.788], [5.2, 10.029, 24.772], [1.219, 2.294, 15.159], [0.506, 1.016, 16.077], [9.245, 4.655, 22.897], [8.487, 6.747, 17.517], [7.106, 1.246, 18.687], [5.058, 5.449, 15.703], [4.639, 9.83, 20.433], [5.752, 1.278, 15.334], [3.253, 6.721, 14.976], [0.908, 1.905, 13.529], [-0.318, 8.332, 19.098], [0.398, 9.627, 19.932], [3.95, 4.497, 17.638], [2.238, 7.65, 15.986], [-0.171, 9.923, 21.526], [10.116, 10.187, 14.391], [3.466, 3.17, 18.558], [6.354, 8.528, 18.493], [7.961, 9.09, 20.459], [8.998, 0.865, 17.315], [6.707, 5.004, 22.614], [3.948, 7.974, 19.343], [8.094, 7.584, 15.998], [6.777, 2.636, 15.415], [1.568, 4.75, 22.498], [8.522, 9.264, 15.978], [1.805, 2.82, 18.261], [8.994, 6.815, 14.808], [6.3, 3.837, 14.292], [6.449, 7.326, 15.601], [0.578, 3.825, 15.549], [-0.184, 5.019, 17.534], [3.992, 0.323, 16.396], [2.919, 2.27, 15.438], [6.154, 6.93, 20.944], [3.227, 8.717, 16.928]]}, "run_times": ["melt and quench of 2 cells with the learned potential PET-MAD, 64 runs (180 atoms): 3,535 to 6,091 s each on 4 vCPUs (AMD EPYC).", "r²SCAN relaxation, 128 runs (180 atoms): 208 to 1,401 s each on 16 vCPUs (AMD EPYC, Intel Xeon).", "HSE06 single point (180 atoms): 2,008 s on 16 vCPUs (AMD EPYC)."]}